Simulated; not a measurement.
{"formula": "CaZrO3", "space_group": "Pm-3m", "property": "the cohesive energy", "method": {"name": "diffusion Monte Carlo on cohesion, starting from the crystal as relaxed in r²SCAN", "program": "QMCPACK 4.4.0; Quantum ESPRESSO 7.5", "as_run": ["QMCPACK calculated the energy by diffusion Monte Carlo, with the nodes of LDA's orbitals, for the structure that r²SCAN relaxed, and moved no atom."], "by_quantity": ["cohesive energy: diffusion Monte Carlo"], "in_general": "Fixed-node diffusion Monte Carlo on LDA's orbitals with ccECP pseudopotentials, extrapolated from two supercells and two time steps, without vibrations or spin–orbit coupling. In our tests this set-up missed twelve simple crystals' measurements without zero-point energy (Goldzak et al., 2022) by 0.05 eV per atom on average and 0.12 at most. r²SCAN's average was 0.06. This set-up missed some compounds of Ti or later groups' metals by up to 0.8. Quantum ESPRESSO gives the crystal's orbitals and size corrections, and QMCPACK its energy. The free atoms are QMCPACK's on PySCF's orbitals, or PySCF's alone for H, Li, Be, Na and Mg. Our own scripts extrapolate the energies.", "caveats": ["The error is that of the walks' statistics and of the extrapolation from two supercells to an endless crystal, with an allowance for the fixed nodes and the pseudopotentials. That allowance, 0.06 eV per atom, mostly cancels between two forms of one formula. But a run scatters by about 0.02, or about its statistical error where that is larger, and such scatter doesn't cancel."]}, "notes": ["QMCPACK calculated the energy by diffusion Monte Carlo, with the nodes of LDA's orbitals, for the structure that r²SCAN relaxed, and moved no atom.", "The error is that of the walks' statistics and of the extrapolation from two supercells to an endless crystal, with an allowance for the fixed nodes and the pseudopotentials. That allowance, 0.06 eV per atom, mostly cancels between two forms of one formula. But a run scatters by about 0.02, or about its statistical error where that is larger, and such scatter doesn't cancel. The statistical error is a chosen aim, which longer walks would lower."], "structure": {"cell": {"a": 4.112}, "sites": [["Ca", "1a", 0, 0, 0], ["Zr", "1b", 0.5, 0.5, 0.5], ["O", "3c", 0, 0.5, 0.5]], "relaxed_in": "r²SCAN", "starting_structure": "a calculated one from the Materials Project"}, "values": {"cohesive_energy_by_diffusion_Monte_Carlo_in_eV_per_atom": 6.67, "correction_by_diffusion_Monte_Carlo_to_the_cohesive_energy_in_eV_per_atom": 0.01}, "notes_on_the_results": {"notes": ["Cohesive energy by diffusion Monte Carlo: 6.67 ± 0.09 eV per atom, from free atoms with the same pseudopotentials, without zero-point motion.", "r²SCAN itself gives 6.66 eV per atom, so the correction by diffusion Monte Carlo is 0.01 ± 0.09.", "The walks were in supercells of 10 and 30 atoms at a time step of 0.025 Ha⁻¹, and in the smaller at 0.05 too. Their cohesive energies were first corrected in LDA, by −0.076 and −0.034 eV per atom for their k-points, and by −0.772 and −0.257 for their size, after Kwee, Zhang and Krakauer (2008). The extrapolation to an endless crystal then changes the larger's by +0.047, and that to no time step by −0.070. The walks' statistics alone give an error of 0.045."], "on_the_method": {"caveats": ["At room temperature the crystal is orthorhombic, so a measurement may be of that form and not of this one."], "uncertainty_of_the_calculation": {"cohesive energy": "0.09 eV per atom"}}}, "run_times": {"this_calculation": ["Quantum ESPRESSO, LDA ground states without and with the KZK finite-size correction (5 atoms, 6×6×6 k-mesh, 420 Ry cutoff): 62 s on 16 vCPUs (Intel Xeon)."]}}